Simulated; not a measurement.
{"step": "WO2Cl2* + AlH3* → AlH3Cl* + WO2Cl*", "face": "W(110)", "about": "Part of a network of reactions for the thermal atomic layer deposition of W on itself. The slab was cut from the crystal at rev-vdW-DF2's lattice (a = 3.172 Å), and is 6.7 Å thick, with its lowest 50% of atoms held. In rev-vdW-DF2's tests of this slab with Cl, CO and an adatom, a finer k-mesh than the energies' moved an energy of adsorption by up to 0.04 eV (2.1%), a wider cell (where the site was the same) by 0.010 eV (0.5%), and more held layers by 0.02 eV (0.8%), where the percentages are of those energies' mean size.", "method": "Plane-wave PAW DFT in our DFT code. rev-vdW-DF2 made the structures and vibrations, from starts that learned potentials proposed, and r²SCAN+rVV10, optB88-vdW and RPBE are single points on those structures. optB88-vdW is close kin to rev-vdW-DF2, so their agreement shows little, and RPBE has no dispersion, so it binds large fragments too weakly. A star marks what is adsorbed. Each fragment is alone in its cell on a clean face, where a film that grows is crowded and rough. Energies are electronic, with no zero-point energy unless they say so. The slab is W64, with its lowest 32 atoms held, in a cell of 1.14 nm² by 22.5 Å, with a dipole correction. Its k-mesh is 3×3 for structures and 3×3 for energies, which are extrapolated from a Gaussian smearing of 0.2 eV. Each energy had a search for lower electronic states. rev-vdW-DF2's also tested for a magnet, and the other methods have spin only where it found one. Wavenumbers are with the slab held still, so by the reduced mass the stretch of a bond to one of its atoms is too low, by up to about half where that atom is much the lighter. Reactants and products are each at their lowest found, and apart, from runs that aren't among those timed here. For a metal complex that any cycle doses, a whole silane, H2, O2, O3 and N2O, that is only among the forms in which it lands from the gas. Atoms count as bonded within 1.22 times the sum of their covalent radii plus 0.1 Å, and hollows of different stacking aren't told apart.", "search": "The learned potential PET-MAD began 18 scans and 40 guesses with the bonds half made, and refined the lowest, which it also tried at 24 other places. Another learned potential climbed from 32 copies of the lowest tops. DFT tried 2 of the lowest paths, and a lower one may exist. Moves between sites and conformers are taken to be faster than the step. One calculator jumped between all these structures, which is the likely cause of any warning on its trajectory's energy.", "known_errors": ["Against 15 barriers of small molecules on Ru, Rh, Ir and NiAl, derived from measurements (three are those of functionals that match molecular beams, one of them RPBE), the mean absolute error was 0.41 eV (46% of the mean size) in rev-vdW-DF2, 0.50 (55%) in r²SCAN+rVV10, 0.35 (39%) in optB88-vdW and 0.16 (18%) in RPBE. On average rev-vdW-DF2 put the 7 from the gas 0.56 eV (77%) too low, the 5 splittings on the surface 0.29 eV (31%) too low and the 3 recombinations 0.28 eV (22%) too high. In rev-vdW-DF2, 29 differences between them of over 0.2 eV (0.87 on average) were 58% off, and 86% had the right sign. So rev-vdW-DF2 missed our pass mark (0.2 eV and 25%, with differences under 50% off and 85% right in sign). RPBE met it. Trends between faces are barely tested. No measured case had a halogen, a precursor or a large ligand, or was on Mo or a silicide.", "In all 26 whole reactions that were checked against tabulated enthalpies (of metal halides, carbonyls and RuO₄), all four methods put the way from the gaseous precursor to the film too far uphill, by a mean 1.6 to 1.9 eV a molecule (47% to 57% of the mean size). Their spread doesn't show this error, and how it's shared among the steps is unknown.", "A random 162 steps were searched again on PET-MAD alone, about three times as hard and from another seed. In rev-vdW-DF2 its top was over 0.1 eV lower (about 14% of a typical barrier) in 24, and that much higher in 11. Only 10 of the lower ones were converged saddles that lead to the products, and those were at most 0.5 eV lower.", "As a test of the program alone, VASP made r²SCAN+rVV10 single points on the same structures for 1099 steps of smaller fragments without spin. Its barriers differed from our DFT code's by a mean 0.004 eV (0.6% of their mean size), and by at most 0.03."], "outcome": "The top is a saddle that was converged on DFT's forces, with a negative curvature along its mode. DFT relaxations from its two sides gave the structures before and after it. Those could stop at 0.05 eV/Å, so either may be a shelf and no true minimum.", "top_above_the_reactants_eV": {"rev-vdW-DF2": 1.08, "r²SCAN+rVV10": 1.18, "optB88-vdW": 1.11, "RPBE": 1.18, "range": "0.10 eV, 9% of their mean size (0.10 eV without RPBE)"}, "reaction_energy_eV": {"rev-vdW-DF2": -0.64, "r²SCAN+rVV10": -0.75, "optB88-vdW": -0.63, "RPBE": -1.04, "range": "0.41 eV, 54% of their mean size (0.12 eV without RPBE)", "signs": "agree"}, "rates": {"about": "By transition-state theory, at kT/h over the highest in free energy of the top and the two sides, with no tunnelling, diffusion or count of equivalent paths. Where two fragments meet, a constant is per site, and is to be multiplied by both coverages. The adsorbate's atoms vibrate harmonically on a rigid slab, with imaginary modes and those under 50 cm⁻¹ raised to that, which understates the entropy of what is loosely bound.", "°C": [200, 300, 400], "forward": {"rev-vdW-DF2_zero_point_change_to_the_top_eV": 0.0, "rev-vdW-DF2_prefactor_over_the_top_at_300_°C_per_s": "2.7e+12", "log10_rate_constant_per_s": {"rev-vdW-DF2": [0.9, 2.9, 4.4], "r²SCAN+rVV10": [-0.1, 2.1, 3.6], "optB88-vdW": [0.6, 2.6, 4.1], "RPBE": [-0.1, 2.1, 3.6], "range": [1.0, 0.8, 0.8], "range_without_RPBE": [1.0, 0.8, 0.8]}}, "backward": {"rev-vdW-DF2_zero_point_change_to_the_top_eV": -0.02, "rev-vdW-DF2_prefactor_over_the_top_at_300_°C_per_s": "1.9e+12", "log10_rate_constant_per_s": {"rev-vdW-DF2": [-5.9, -2.7, -0.4], "r²SCAN+rVV10": [-8.1, -4.5, -2.0], "optB88-vdW": [-6.1, -2.8, -0.6], "RPBE": [-11.1, -7.0, -4.1], "range": [5.2, 4.3, 3.7], "range_without_RPBE": [2.2, 1.8, 1.6]}}}, "in_rev-vdW-DF2": {"apart": {"WO2Cl2*": "W to 3 W; Cl to 1 W; Cl to 2 W; O to 1 W (×2)", "AlH3*": "Al to 3 W; H to 1 W (×2)", "AlH3Cl*": "Al to 3 W; H to 1 W (×3)", "WO2Cl*": "W to 4 W; O to 1 W; O to 3 W"}, "along_the_path": {"before": {"eV_against_the_top_on_the_structures_mesh": -0.25, "parting_W1–Cl2_Å": 2.52, "forming_Cl2–Al6_Å": 3.7, "bonded": "W to 3 W; Cl to 2 W (×2); O to 3 W; Al to 3 W; H to 1 W (×2)"}, "top": {"eV_against_the_top_on_the_structures_mesh": 0.0, "parting_W1–Cl2_Å": 2.59, "forming_Cl2–Al6_Å": 2.98, "bonded": "W to 3 W; Cl to 2 W; Cl to 1 W; O to 3 W; Al to 3 W; H to 1 W (×2)"}, "after": {"eV_against_the_top_on_the_structures_mesh": -0.41, "parting_W1–Cl2_Å": 3.34, "forming_Cl2–Al6_Å": 2.53, "bonded": "W to 4 W; Cl to 2 W; Cl to 1 W; O to 2 W; Al to 3 W; H to 1 W (×2)"}}, "at_the_top": {"bonds_to_the_slab_Å": {"W1–W(s)": [2.7, 2.8, 2.86], "Cl2–W(s)": [2.64, 2.87], "Cl3–W(s)": [2.7], "O4–W(s)": [2.13, 2.18, 2.19], "Al6–W(s)": [2.63, 2.75, 2.87], "H7–W(s)": [1.82], "H9–W(s)": [1.83]}, "own_bonds_Å": {"W1–Cl2": 2.59, "W1–Cl3": 2.45, "W1–O4": 2.08, "W1–O5": 1.71, "Al6–H7": 1.78, "Al6–H8": 1.58, "Al6–H9": 1.83}, "bader_charge_e": -1.7, "bader_charges_e": {"W1": 1.5, "Cl2": -0.59, "Cl3": -0.56, "O4": -1.16, "O5": -0.83, "Al6": 1.8, "H7": -0.6, "H8": -0.67, "H9": -0.59}, "work_function_eV": {"clean": 5.02, "with_it": 5.24}, "d_band_centre_of_the_bonded_atoms_when_clean_eV": 0.0, "largest_move_of_a_slab_atom_Å": 0.1, "wavenumbers_cm-1": "72i 73 81 86 111 121 127 163 177 179 191 213 268 290 304 350 426 431 441 515 537 950 963 1136 1520 1560 1910", "structure_Å": "W1 0.00 0.00 2.22; Cl2 0.05 -2.59 2.39; Cl3 2.39 -0.46 2.50; O4 -1.81 -0.62 1.40; O5 -0.32 1.23 3.38; Al6 -1.13 -5.31 2.18; H7 -1.80 -6.93 1.85; H8 -0.79 -5.26 3.72; H9 -2.49 -4.12 1.87; W(s) -0.53 -1.69 -0.02; W(s) -1.49 1.03 0.08; W(s) 1.25 1.04 0.06; W(s) 0.42 -4.18 0.04; W(s) 2.26 -1.56 0.04; W(s) -3.29 -1.55 0.08; W(s) -1.48 -6.82 0.06; W(s) -2.44 -4.18 0.03"}}, "doubts": ["Some of these results are doubtful; see the notes after them."], "notes_on_the_results": {"doubts": ["WO2Cl2* has a pose 0.30 eV lower in rev-vdW-DF2 that counts as broken, though its W–Cl distance is only 3.27 Å, so its energy depends on where a bond is taken to end."]}, "run_times": ["a search for a fragment's poses with the learned potential PET-MAD (69 atoms): 701 s on 16 vCPUs (Intel Xeon).", "a search for a step's saddles with the learned potential PET-MAD (73 atoms): 892 s on 16 vCPUs (Intel Xeon).", "rev-vdW-DF2 search for a saddle and its ends in our DFT code, with the learned potential PET-MAD choosing the steps, 2 runs (73 atoms): 1,211 to 2,198 s each on 16 vCPUs (AMD EPYC).", "rev-vdW-DF2 relaxation of a slab in our DFT code (64 atoms): 78 s on 16 vCPUs (Intel Xeon).", "rev-vdW-DF2 single point on a slab in our DFT code, with a search for lower electronic states, 3 runs (64 to 73 atoms): 35 to 905 s each on 16 vCPUs (AMD EPYC, Intel Xeon).", "r²SCAN+rVV10 single point on a slab in our DFT code, with a search for lower electronic states, 2 runs (64 to 73 atoms): 196 to 337 s each on 16 vCPUs (Intel Xeon).", "optB88-vdW single point on a slab in our DFT code, with a search for lower electronic states, 2 runs (64 to 73 atoms): 75 to 137 s each on 16 vCPUs (AMD EPYC, Intel Xeon).", "RPBE single point on a slab in our DFT code, with a search for lower electronic states, 2 runs (64 to 73 atoms): 36 to 67 s each on 16 vCPUs (AMD EPYC).", "searches for saddles and their ends with a learned potential, and not DFT (73 atoms): 23 s on one shared H100.", "rev-vdW-DF2 force constants of an adsorbate by finite differences in our DFT code, 2 runs (73 atoms): 550 to 1,979 s each on 16 vCPUs (AMD EPYC, Intel Xeon)."]}